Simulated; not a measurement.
{"formula": "C4H6MnO6", "space_group": "P2_12_12_1", "property": "surface energy and band edges", "of": {"face": "(0 0 1)", "termination": "H (out of H3O2), with H2O2 (out of H3O2) at 0.64 Å and MnO at 1.24 Å beneath it as cut"}, "method": {"name": "r²SCAN+U+rVV10 (U = 1.7 eV on Mn) on a slab, with HSE06 for the band edges that are marked so", "program": "dft", "known_error": "Magnets with a gap are untested, and on ten faces of other crystals ionisation energies were on average 0.8 eV too low in r²SCAN and 0.4 eV off in HSE06, and up to 1.7 and 1.1 too low. No slab in those tests had a U."}, "notes": ["The slab was started in the crystal's magnetic order, and no other was tried at the face.", "The band edges are the crystal's own, and leave out the face's states in the gap.", "The moments are sizes, for each element's outermost atoms, however deep those lie. Each is within a sphere whose radius is about 0.4 of its atom's shortest bond, so a change in that bond at the face changes the value by that alone.", "The cut isn't flat, but goes round some atoms.", "The cut breaks 5.5 Mn–O (2.16 to 2.26 Å) bonds per nm², besides 2.8 H···O (1.74 Å) hydrogen bonds, for the two new faces together.", "With a U, the d or f electrons at a face may have several states, and no other was sought.", "The slab is bare and stoichiometric. A learned potential (PET-OMat) chose its cut and starting positions, from which r²SCAN+U+rVV10 relaxed it, with its middle held. A reconstruction may have been missed.", "The remaining notes are on the crystal's structure and ground state.", "In our tests on oxides of divalent Mn or Ni, the gap in r²SCAN with a U was mostly too narrow, by up to 1.8 eV.", "r²SCAN+U+rVV10 can choose the wrong magnetic order, or give one to a crystal that really has none."], "structure": {"cell": {"a": 7.971, "b": 9.051, "c": 8.785}, "sites": [["Mn", "4a", 0.1054, 0.0696, 0.3877], ["H", "4a", 0.0024, 0.3381, 0.5318], ["H", "4a", 0.0352, 0.3567, 0.3566], ["H", "4a", 0.1039, 0.2144, 0.7698], ["H", "4a", 0.1357, 0.2475, 0.9652], ["H", "4a", 0.1527, 0.4965, 0.7323], ["H", "4a", 0.23, 0.5847, 0.9561], ["C", "4a", 0.0931, 0.4451, 0.8316], ["C", "4a", 0.0944, 0.9406, 0.6998], ["C", "4a", 0.1497, 0.7187, 0.3206], ["C", "4a", 0.1635, 0.2894, 0.851], ["O", "4a", 0.0829, 0.3135, 0.4498], ["O", "4a", 0.0776, 0.8427, 0.3258], ["O", "4a", 0.075, 0.6013, 0.2853], ["O", "4a", 0.1214, 0.5333, 0.9625], ["O", "4a", 0.1393, 0.8811, 0.8244], ["O", "4a", 0.1951, 0.9963, 0.6071]], "relaxed_in": "r²SCAN+U+rVV10 (U = 1.7 eV on Mn)", "starting_structure": "a measured one from the Crystallography Open Database", "slab": {"atoms": 204, "thickness_A": 26.4, "surface_cell": {"a": 7.97, "b": 9.05, "gamma": 90.0}}}, "values": {"surface_energy_J_per_m2": 0.47, "ionisation_energy_eV": 5.47, "electron_affinity_eV": 1.35, "ionisation_energy_hse06_eV": 6.21, "electron_affinity_hse06_eV": 0.88, "gap_at_face_eV": 3.82, "empty_surface_states_below_conduction_bottom_eV": 0.3, "tensile_surface_stress_averaged_over_directions_N_per_m": -0.2, "outer_atoms_move_out_from_slab_middle_A": {"H": -0.17}, "moment_within_spheres_of_topmost_atoms_μB": {"Mn": 4.06}, "their_moment_within_spheres_in_the_crystal_μB": {"Mn": 4.23}}, "ground_state": {"method": "r²SCAN+U+rVV10", "program": "dft", "energy_above_hull_meV_per_atom": 117, "magnetic_order": "antiferromagnetic"}, "run_times": {"this_property": ["The learned potential PET-OMat, first guess at the structure, which DFT may not use (68 atoms): 32 s on 4 vCPUs (AMD EPYC).", "The learned potential PET-OMat, screening and relaxations of candidate slabs, 6 runs: from 9 s (at most 96 atoms) to 16 min (at most 200 atoms, 6 faces) on 16 vCPUs, summing to 31 min.", "r²SCAN+U+rVV10 relaxation in a fixed cell, 8 runs (6 k-points, spin-polarised, cell with vacuum): from 2.5 min (136 atoms, 11 steps) to 14 min (204 atoms, 14 steps) on 16 vCPUs (Intel Xeon), summing to 55 min.", "r²SCAN+U+rVV10 single point, 13 runs (spin-polarised): from 32 s (68 atoms, 24 k-points) to 5.2 min (204 atoms, 9 k-points, cell with vacuum) on 16 vCPUs (Intel Xeon), summing to 29 min.", "r²SCAN+U+rVV10 single point with band energies, 6 runs (spin-polarised): from 42 s (68 atoms, 8 k-points, bands at 1 k-point) to 7.9 min (204 atoms, 9 k-points, bands at 16 k-points, cell with vacuum) on 16 vCPUs, summing to 25 min.", "HSE06 single point with band energies (68 atoms, 8 k-points, bands at 3 k-points, spin-polarised): 3.2 min on 16 vCPUs (Intel Xeon).", "HSE06 single point, 2 runs (136 atoms, 4 k-points, spin-polarised, cell with vacuum): 7.1 to 7.6 min each on 16 vCPUs (Intel Xeon).", "Together these used 42 vCPU-hours.", "These runs were for 4 cuts of its faces together."]}}